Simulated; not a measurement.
{"material": "Cd(0001) on PdSi(011) (MnP structure)", "family": "metal films on silicides and a germanide", "design": {"metal": "Cd(0001)", "substrate": "PdSi(011)"}, "interface": "Cd(0001) on PdSi(011) (MnP structure)", "metal_structure": "hcp", "model": "A clean film on a clean face, at 0 K. It is strained to a common cell with at least six of its atoms to a layer, and never to a smaller one or a multiple of that, even where the two lattices match, so it usually meets the face at many different sites. The work of adhesion is the work to part them, or twice the metal's surface energy if that is less. The contact angle follows from it by the Young–Dupré equation.", "method": "r²SCAN+rVV10 with PAW at 450 eV, in the DFT code. The learned potential PET-MAD searched for the face's reconstruction and the film's placing, and DFT relaxed the lowest that it found, with the ceramic's lower half held and the film's outer layers rigid. There is no dipole correction. Each material's crystal and surface energy, and an insulator's band edges, were calculated once beforehand, and aren't among this design's timed runs.", "check_against_measurements": {"summary": "No measurement of wetting was found for these crystals, so the values are unchecked. On insulating oxides and halides, the same method's changes were 0.73 J/m² off, against 0.84 for predicting none.", "properties": {}}, "work_of_adhesion_J_per_m2": 0.92, "work_to_part_J_per_m2": 1.42, "work_to_part_before_sides_relax_J_per_m2": 1.68, "work_to_part_by_PET_MAD_J_per_m2": 1.15, "given_back_as_sides_relax_J_per_m2": {"film": 0.22, "ceramic": 0.04}, "contact_angle_degrees": 0, "metal_surface_energy_J_per_m2": 0.46, "ceramic_surface_energy_mean_of_both_faces_J_per_m2": 1.44, "first_layer_above_highest_ceramic_atom_angstrom": 2.02, "first_layer_to_nearest_ceramic_atom": {"Cd–Si": {"least_angstrom": 2.64, "mean_angstrom": 2.87, "film_atoms": 15, "film_atoms_near_the_least": 10, "near_means_within_angstrom": 0.35}, "Cd–Pd": {"least_angstrom": 2.83, "mean_angstrom": 3.25, "film_atoms": 15, "film_atoms_near_the_least": 8, "near_means_within_angstrom": 0.35}}, "in_the_top_angstrom_of_a_cell_of_the_bare_face": "2 Si and 2 Pd", "area_angstrom2": 117.5, "film_principal_strains": [0.0196, 0.0065], "angle_as_laid_between_film_shortest_in_plane_bond_and_face_shortest_repeat_degrees": 8.9, "k_mesh": [3, 2, 1], "crystals": ["PdSi is indexed in Pnma, with a = 5.577 Å, b = 3.423 Å, c = 6.132 Å, as DFT relaxed it. It started from the Crystallography Open Database's entry 1527349, which PET-MAD relaxed first."], "structure_relaxed_by_PET_MAD": {"cell_angstrom": [[5.577, 7.023, 0.0], [-11.154, 7.023, 0.0], [0.0, 0.0, 29.115]], "elements": ["Si", "Si", "Si", "Si", "Si", "Si", "Pd", "Pd", "Pd", "Pd", "Pd", "Pd", "Pd", "Pd", "Pd", "Pd", "Pd", "Pd", "Si", "Si", "Si", "Si", "Si", "Si", "Si", "Si", "Si", "Si", "Si", "Si", "Pd", "Pd", "Pd", "Pd", "Pd", "Pd", "Pd", "Pd", "Pd", "Pd", "Pd", "Pd", "Si", "Si", "Si", "Si", "Si", "Si", "Si", "Si", "Si", "Si", "Si", "Si", "Pd", "Pd", "Pd", "Pd", "Pd", "Pd", "Pd", "Pd", "Pd", "Pd", "Pd", "Pd", "Si", "Si", "Si", "Si", "Si", "Si", "Cd", "Cd", "Cd", "Cd", "Cd", "Cd", "Cd", "Cd", "Cd", "Cd", "Cd", "Cd", "Cd", "Cd", "Cd", "Cd", "Cd", "Cd", "Cd", "Cd", "Cd", "Cd", "Cd", "Cd", "Cd", "Cd", "Cd", "Cd", "Cd", "Cd", "Cd", "Cd", "Cd", "Cd", "Cd", "Cd", "Cd", "Cd", "Cd", "Cd", "Cd", "Cd", "Cd", "Cd", "Cd", "Cd", "Cd", "Cd", "Cd", "Cd", "Cd", "Cd", "Cd", "Cd", "Cd", "Cd", "Cd", "Cd", "Cd", "Cd"], "positions_angstrom": [[-6.519, 6.199, 5.5], [4.635, 6.199, 5.5], [-0.942, 6.199, 5.5], [-1.846, 9.711, 5.5], [-7.422, 9.711, 5.5], [-1.846, 2.688, 5.5], [-5.58, 8.316, 6.296], [-0.004, 1.294, 6.296], [-0.004, 8.316, 6.296], [-2.784, 11.828, 6.297], [2.793, 4.805, 6.297], [-2.784, 4.805, 6.297], [-5.639, 4.104, 6.508], [-5.639, 11.127, 6.508], [-0.062, 4.104, 6.508], [-2.726, 7.616, 6.507], [-8.302, 7.616, 6.507], [2.851, 7.616, 6.507], [-4.585, 13.223, 7.184], [0.992, 6.2, 7.184], [-4.585, 6.2, 7.184], [-3.779, 9.712, 7.184], [1.798, 2.689, 7.184], [-3.779, 2.689, 7.184], [-1.004, 7.652, 8.362], [-6.581, 7.652, 8.362], [4.572, 7.652, 8.362], [-1.784, 11.164, 8.362], [-7.361, 11.164, 8.362], [-1.784, 4.141, 8.362], [-5.557, 9.756, 9.105], [0.02, 2.733, 9.105], [0.02, 9.756, 9.105], [-8.385, 6.244, 9.105], [2.768, 6.244, 9.105], [-2.808, 6.244, 9.105], [-5.595, 5.619, 9.452], [-5.585, 12.651, 9.435], [-0.011, 5.618, 9.427], [-2.769, 9.132, 9.408], [-8.352, 9.126, 9.472], [-2.775, 2.103, 9.446], [-4.586, 7.724, 10.157], [-10.151, 7.71, 10.27], [0.98, 7.71, 10.231], [-3.762, 11.227, 10.213], [1.794, 4.204, 10.22], [-3.782, 4.197, 10.208], [-0.961, 9.24, 11.346], [-6.574, 9.229, 11.351], [-0.951, 2.215, 11.365], [-7.418, 5.72, 11.365], [3.769, 5.735, 11.341], [-1.796, 5.737, 11.33], [-5.52, 11.335, 11.997], [0.062, 4.349, 12.056], [-5.525, 4.31, 12.056], [-2.846, 7.833, 11.977], [-8.409, 7.829, 12.191], [2.746, 7.834, 12.051], [-0.029, 7.174, 12.409], [-5.597, 7.12, 12.246], [-0.006, 0.111, 12.428], [-2.768, 10.625, 12.36], [2.819, 3.644, 12.351], [-2.753, 3.641, 12.318], [-4.65, 9.253, 13.102], [0.919, 2.295, 13.171], [0.987, 9.313, 13.163], [-3.747, 12.737, 13.165], [1.843, 5.786, 13.151], [-3.741, 5.782, 13.092], [-2.233, 8.485, 14.682], [-0.386, 10.944, 14.992], [-3.228, 11.281, 15.435], [-6.402, 11.715, 14.656], [1.543, 13.219, 15.68], [-1.44, 13.722, 14.731], [-4.666, 14.031, 15.507], [-7.448, 14.604, 14.751], [-10.664, 14.941, 15.508], [0.297, 16.032, 15.641], [-2.577, 16.407, 15.012], [-5.61, 16.98, 15.578], [-8.506, 17.319, 15.299], [-3.574, 19.285, 15.729], [-6.668, 19.553, 14.552], [-0.542, 9.2, 18.088], [1.367, 11.411, 18.046], [-1.546, 12.025, 17.907], [-4.529, 12.449, 18.136], [3.25, 13.876, 18.035], [0.243, 14.328, 18.189], [-2.666, 14.791, 17.718], [-5.694, 15.26, 18.159], [-8.643, 15.657, 17.898], [-3.443, 9.653, 18.02], [-0.889, 17.184, 18.116], [-3.825, 17.552, 18.104], [-6.849, 18.119, 18.047], [-7.476, 12.935, 18.09], [-4.982, 20.424, 18.158], [-2.068, 8.562, 20.829], [-0.21, 10.903, 20.829], [-3.184, 11.371, 20.829], [-6.158, 11.839, 20.829], [1.649, 13.244, 20.829], [-1.325, 13.712, 20.829], [-4.299, 14.18, 20.829], [-7.274, 14.648, 20.829], [-10.248, 15.117, 20.829], [0.534, 16.053, 20.829], [-2.44, 16.521, 20.829], [-5.415, 16.989, 20.829], [-8.389, 17.458, 20.829], [-3.556, 19.33, 20.829], [-6.53, 19.798, 20.829], [-0.458, 9.186, 23.615], [1.402, 11.527, 23.615], [-1.573, 11.996, 23.615], [-4.547, 12.464, 23.615], [3.26, 13.868, 23.615], [0.286, 14.336, 23.615], [-2.688, 14.805, 23.615], [-5.662, 15.273, 23.615], [-8.637, 15.741, 23.615], [-3.432, 9.655, 23.615], [-0.829, 17.146, 23.615], [-3.804, 17.614, 23.615], [-6.778, 18.082, 23.615], [-7.522, 12.932, 23.615], [-4.919, 20.423, 23.615]]}, "structure_relaxed_by_DFT": {"cell_angstrom": [[5.577, 7.023, 0.0], [-11.154, 7.023, 0.0], [0.0, 0.0, 29.115]], "elements": ["Si", "Si", "Si", "Si", "Si", "Si", "Pd", "Pd", "Pd", "Pd", "Pd", "Pd", "Pd", "Pd", "Pd", "Pd", "Pd", "Pd", "Si", "Si", "Si", "Si", "Si", "Si", "Si", "Si", "Si", "Si", "Si", "Si", "Pd", "Pd", "Pd", "Pd", "Pd", "Pd", "Pd", "Pd", "Pd", "Pd", "Pd", "Pd", "Si", "Si", "Si", "Si", "Si", "Si", "Si", "Si", "Si", "Si", "Si", "Si", "Pd", "Pd", "Pd", "Pd", "Pd", "Pd", "Pd", "Pd", "Pd", "Pd", "Pd", "Pd", "Si", "Si", "Si", "Si", "Si", "Si", "Cd", "Cd", "Cd", "Cd", "Cd", "Cd", "Cd", "Cd", "Cd", "Cd", "Cd", "Cd", "Cd", "Cd", "Cd", "Cd", "Cd", "Cd", "Cd", "Cd", "Cd", "Cd", "Cd", "Cd", "Cd", "Cd", "Cd", "Cd", "Cd", "Cd", "Cd", "Cd", "Cd", "Cd", "Cd", "Cd", "Cd", "Cd", "Cd", "Cd", "Cd", "Cd", "Cd", "Cd", "Cd", "Cd", "Cd", "Cd", "Cd", "Cd", "Cd", "Cd", "Cd", "Cd", "Cd", "Cd", "Cd", "Cd", "Cd", "Cd"], "positions_angstrom": [[-6.519, 6.199, 5.5], [4.635, 6.199, 5.5], [-0.942, 6.199, 5.5], [-1.846, 9.711, 5.5], [-7.422, 9.711, 5.5], [-1.846, 2.688, 5.5], [-5.58, 8.316, 6.296], [-0.004, 1.294, 6.296], [-0.004, 8.316, 6.296], [-2.784, 11.828, 6.297], [2.793, 4.805, 6.297], [-2.784, 4.805, 6.297], [-5.639, 4.104, 6.508], [-5.639, 11.127, 6.508], [-0.062, 4.104, 6.508], [-2.726, 7.616, 6.507], [-8.302, 7.616, 6.507], [2.851, 7.616, 6.507], [-4.585, 13.223, 7.184], [0.992, 6.2, 7.184], [-4.585, 6.2, 7.184], [-3.779, 9.712, 7.184], [1.798, 2.689, 7.184], [-3.779, 2.689, 7.184], [-1.004, 7.652, 8.362], [-6.581, 7.652, 8.362], [4.572, 7.652, 8.362], [-1.784, 11.164, 8.362], [-7.361, 11.164, 8.362], [-1.784, 4.141, 8.362], [-5.557, 9.756, 9.105], [0.02, 2.733, 9.105], [0.02, 9.756, 9.105], [-8.385, 6.244, 9.105], [2.768, 6.244, 9.105], [-2.808, 6.244, 9.105], [-5.603, 5.617, 9.426], [-5.602, 12.649, 9.414], [-0.023, 5.618, 9.405], [-2.767, 9.134, 9.397], [-8.351, 9.118, 9.438], [-2.772, 2.101, 9.428], [-4.581, 7.717, 10.17], [-10.149, 7.708, 10.265], [0.986, 7.708, 10.226], [-3.778, 11.228, 10.193], [1.79, 4.197, 10.199], [-3.793, 4.196, 10.199], [-0.978, 9.244, 11.358], [-6.593, 9.226, 11.355], [-0.974, 2.215, 11.372], [-7.401, 5.724, 11.373], [3.777, 5.74, 11.353], [-1.793, 5.745, 11.345], [-5.529, 11.335, 11.992], [0.062, 4.345, 12.031], [-5.523, 4.311, 12.065], [-2.855, 7.839, 12.0], [-8.425, 7.822, 12.175], [2.736, 7.83, 12.058], [-0.04, 7.188, 12.397], [-5.609, 7.134, 12.268], [-0.02, 0.129, 12.42], [-2.778, 10.638, 12.321], [2.81, 3.648, 12.332], [-2.758, 3.654, 12.307], [-4.647, 9.267, 13.107], [0.929, 2.304, 13.165], [0.998, 9.326, 13.184], [-3.77, 12.731, 13.17], [1.812, 5.775, 13.145], [-3.758, 5.779, 13.1], [-2.15, 8.495, 14.684], [-0.336, 10.964, 15.084], [-3.173, 11.272, 15.434], [-6.393, 11.7, 14.66], [1.626, 13.24, 15.699], [-1.423, 13.748, 14.769], [-4.656, 14.003, 15.537], [-7.435, 14.624, 14.752], [-10.567, 14.972, 15.556], [0.38, 16.027, 15.673], [-2.561, 16.434, 15.065], [-5.553, 16.978, 15.603], [-8.451, 17.362, 15.33], [-3.56, 19.302, 15.724], [-6.601, 19.565, 14.546], [-0.515, 9.2, 18.068], [1.374, 11.453, 18.043], [-1.548, 12.022, 17.901], [-4.524, 12.434, 18.142], [3.279, 13.896, 18.07], [0.26, 14.333, 18.16], [-2.662, 14.802, 17.778], [-5.682, 15.252, 18.125], [-8.633, 15.708, 18.02], [-3.432, 9.674, 18.107], [-0.88, 17.17, 18.123], [-3.816, 17.577, 18.11], [-6.836, 18.127, 18.062], [-7.459, 12.935, 18.028], [-4.954, 20.436, 18.17], [-2.082, 8.554, 20.762], [-0.223, 10.895, 20.762], [-3.198, 11.363, 20.762], [-6.172, 11.831, 20.762], [1.636, 13.236, 20.762], [-1.339, 13.704, 20.762], [-4.313, 14.172, 20.762], [-7.287, 14.64, 20.762], [-10.262, 15.108, 20.762], [0.52, 16.045, 20.762], [-2.454, 16.513, 20.762], [-5.428, 16.981, 20.762], [-8.403, 17.449, 20.762], [-3.57, 19.322, 20.762], [-6.544, 19.79, 20.762], [-0.471, 9.178, 23.547], [1.388, 11.519, 23.547], [-1.587, 11.987, 23.547], [-4.561, 12.455, 23.547], [3.247, 13.86, 23.547], [0.272, 14.328, 23.547], [-2.702, 14.796, 23.547], [-5.676, 15.264, 23.547], [-8.651, 15.733, 23.547], [-3.446, 9.646, 23.547], [-0.843, 17.137, 23.547], [-3.817, 17.605, 23.547], [-6.792, 18.074, 23.547], [-7.535, 12.924, 23.547], [-4.933, 20.414, 23.547]]}, "work_of_adhesion_is_capped": "The calculated work to part is larger than the metal's own work of cohesion, so the work of adhesion is the latter. The work to part is the interface's, and a margin of under about 0.1 J/m² doesn't settle which would break first.", "run_times": ["search of a film's placings with PET-MAD (132 atoms): 61 s on 16 vCPUs (Intel Xeon).", "r²SCAN+rVV10 relaxation of a slab, 5 runs (60 to 132 atoms): 85 to 457 s each on 16 vCPUs (AMD EPYC, Intel Xeon)."]}